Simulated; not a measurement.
{"formula": "Ca7CuPt2O12", "space_group": "C2", "property": "vacancy", "of": {"defect": "Ca vacancy", "charge": 0}, "method": {"name": "r²SCAN supercell, relaxed in a fixed cell", "program": "dft", "known_error": "In 25 pure metals the vacancy's energy was 0.3 eV from the measured one on average and up to 1.1 eV off, and five vacancies other than O's in compounds with a gap were 0.2 to 1.1 eV too low; no alloy or metallic compound was checked, and of magnetic compounds only two oxides, whose O vacancies were 0.3 and 0.9 eV too high."}, "notes": ["Only the neutral defect was calculated, though in a crystal with a gap a charged one may cost less.", "An element's sites are numbered in the order in which the structure lists them.", "The values leave out spin–orbit coupling.", "The remaining notes are on the crystal's structure and ground state.", "r²SCAN binds monovalent Cu in oxides too weakly against divalent Cu and the metal, by about 0.1 eV for each Cu atom in our test against measurement. So it makes Cu₂O unstable against CuO and Cu, though the real one is stable.", "r²SCAN can choose the wrong magnetic order, or give one to a crystal that really has none."], "caution": "The crystal's structure or ground state is in some doubt; see the notes after the results.", "values": {"formation_energy_with_its_atom_put_in_its_element_eV": null, "element_as": null, "change_of_net_moment_muB": null}, "structure": {"cell": {"a": 9.145, "b": 9.311, "c": 6.487, "beta": 91.1}, "sites": [["Ca", "2a", 0, 0, 0], ["Ca", "2a", 0, 0.3582, 0], ["Ca", "2b", 0, 0.2104, 0.5], ["Ca", "4c", 0.1808, 0.6836, 0.1341], ["Ca", "4c", 0.1867, 0.5415, 0.6322], ["Cu", "2b", 0, 0.8036, 0.5], ["Pt", "4c", 0.246, 0.8693, 0.75], ["O", "4c", 0.0641, 0.4741, 0.3034], ["O", "4c", 0.0557, 0.7645, 0.793], ["O", "4c", 0.1359, 0.0518, 0.6868], ["O", "4c", 0.1372, 0.1878, 0.1822], ["O", "4c", 0.2131, 0.8038, 0.456], ["O", "4c", 0.2375, 0.4274, 0.9505]], "relaxed_in": "r²SCAN", "starting_structure": "a measured one from the Crystallography Open Database"}, "ground_state": {"method": "r²SCAN", "program": "dft", "energy_above_hull_meV_per_atom": 15, "magnetic_order": "ferromagnetic", "kind_of_order_is_decided_in_this_method": false}, "notes_on_the_results": {"notes": ["Its energy isn't settled. It changes the moments of atoms over 5.3 Å away by up to 1.3 μB, so the supercell has left the crystal's magnetic state. In a supercell of 88 atoms that repeats every 11.1 Å, the calculation gave 7.06 eV for the vacancy on Ca2, against fcc Ca (space group Fm-3m). The cell's net moment changed by −3.95 μB. A lone vacancy's energy in this crystal may be very different, so nothing here counts as a value. A learned potential (PET-OMat) gave DFT its first guess. 12 further starting structures for DFT, on three of the sites, had a new bond between two of the vacancy's anions. Those gave no clearly lower form.", "The remaining notes are on the crystal's structure and ground state.", "The magnetic order is undecided, since the lowest states are too close to rank with confidence.", "The gap depends on the order: in r²SCAN and on the same k-points, another state, with opposed spins and no net moment, has a gap that is 0.10 eV wider.", "Without a U, the gap in r²SCAN of a compound with moments on an open d shell can be several times too narrow."]}, "run_times": {"this_property": ["The learned potential PET-OMat, relaxations of a supercell with a vacancy (87 atoms, 5 defect positions): 2.1 min on 16 vCPUs (Intel Xeon).", "r²SCAN relaxation in a fixed cell, 21 runs (4 k-points, spin-polarised): from 65 s (87 atoms, 6 steps) to 6.5 min (87 atoms, 14 steps) on 16 vCPUs (Intel Xeon), summing to 46 min.", "r²SCAN single point, 26 runs (spin-polarised): from 17 s (22 atoms, 64 k-points) to 2.1 min (87 atoms, 4 k-points) on 16 vCPUs, summing to 25 min.", "r²SCAN single point (22 atoms, 16 k-points, spin-polarised): 25 s on 4 vCPUs (Intel Xeon).", "Together these used 19 vCPU-hours.", "Its runs, timed or not, include those on the perfect crystal, but not any shared ones behind its element's energy."]}}